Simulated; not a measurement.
{"formula": "Be", "space_group": "P6_3/mmc", "property": "the elastic constants, and the bulk, shear and Young's moduli, in HSE06", "method": {"name": "small strains in HSE06, starting from the crystal as relaxed in HSE06", "program": "dft", "run_in": "HSE06", "as_run": ["The DFT code strained the relaxed crystal in HSE06. Its stresses are corrected for a coarse k-mesh by runs of r²SCAN. r²SCAN has next to no gap there, so that correction is rough."], "in_general": "The crystal is relaxed in HSE06, with D3 dispersion if its ground state is in HSE06+D3 or has layers, chains or molecules, and strained slightly along each independent direction, in its magnetic order. Each cell's atoms are relaxed on a coarse k-mesh, and r²SCAN's change of stress on a fine one corrects for that, except in magnetic, correlated or nearly gapless insulators. The moduli are Hill's means at 0 K. The DFT code relaxes the crystal and each strained cell's atoms, and gives the stresses. Our own scripts combine them and fit the constants."}, "caution": "Some of these results are doubtful; see the notes after them.", "values": {"bulk_modulus_in_HSE06_in_GPa": 125, "shear_modulus_in_HSE06_in_GPa": 168, "Young's_modulus_in_HSE06_in_GPa": 348}, "structure": {"cell": {"a": 2.265, "c": 3.548}, "sites": [["Be", "2c", "1/3", "2/3", 0.25]], "relaxed_in": "HSE06", "starting_structure": "a measured one from the Crystallography Open Database"}, "notes_on_the_results": {"notes": ["The DFT code strained the relaxed crystal in HSE06. Its stresses are corrected for a coarse k-mesh by runs of r²SCAN. r²SCAN has next to no gap there, so that correction is rough.", "Elastic constants in GPa (atoms relaxed under strains of about 2%, x along a and y in the plane of a and b): C₁₁ = 322, C₁₂ = 25.2, C₁₃ = 8.4, C₃₃ = 400, C₄₄ = 181.", "A polycrystal, by Hill's mean: bulk modulus 125 GPa, shear modulus 168 GPa, Young's modulus 348 GPa, Poisson's ratio 0.04.", "With 4,332 k-points on the coarse mesh in place of 3,179, the bulk and shear moduli are 125 and 167 GPa, and single strains' stiffnesses move by up to 1%.", "Held at the hybrid's lattice and not its own, and with its atoms relaxed, r²SCAN gives a bulk modulus of 126 GPa and a shear modulus of 168 GPa."], "on_the_method": {"caveats": ["With 4,332 k-points on the coarse mesh in place of 3,179, the bulk and shear moduli are 125 and 167 GPa, and single strains' stiffnesses move by up to 1%."]}}, "run_times": {"this_calculation": ["r²SCAN relaxation in a fixed cell for the elastic constants, 5 runs (2 atoms, 29,808 k-points): from 3 s (1 step) to 17 s (3 steps) on 16 vCPUs, summing to 44 s.", "HSE06 relaxation in a fixed cell for the elastic constants, 4 runs (2 atoms, 3,179 k-points): from 15 s (1 step) to 77 s (2 steps) on 16 vCPUs, summing to 2.8 min.", "r²SCAN single point for the elastic constants, 10 runs (2 atoms): from 1 s (3,179 k-points) to 8 s (29,808 k-points) on 4 vCPUs, summing to 40 s.", "r²SCAN single point for the elastic constants, 2 runs (2 atoms, 29,808 k-points): 4 to 11 s each on 16 vCPUs.", "HSE06 single point for the elastic constants, 4 runs (2 atoms, 4,332 k-points): 27 to 73 s each on 16 vCPUs, summing to 3.5 min.", "Together these used 2.0 vCPU-hours."]}}